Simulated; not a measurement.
{"formula": "BaCaSnSb2", "space_group": "Cmc2_1", "property": "effective masses", "method": {"name": "r²SCAN+rVV10 without spin–orbit coupling or phonons, as the bare bands' conductivity masses, averaged over each edge's carriers at 300 K", "program": "The DFT code and BoltzTraP2 26.3.1", "known_error": "In our tests on two lead chalcogenides, of whose gaps spin–orbit coupling takes much, masses without it were about four times the measured ones or more."}, "notes": ["A carrier's mass is the harmonic mean over directions.", "The distance to the next band is the least at one k-point, among the states within 0.1 eV of the edge.", "Coordinates of k are in the reciprocal axes of the conventional cell.", "The remaining notes are on the crystal's structure and ground state.", "The ground state's two gaps alone don't show whether spin–orbit coupling has inverted the bands.", "With spin–orbit coupling a gap in r²SCAN+rVV10 is usually too narrow, unless the bands are inverted, so it needn't be nearer the real one than the gap without."], "caution": "Some of these results are doubtful; see the notes after them.", "structure": {"cell": {"a": 4.923, "b": 20.054, "c": 7.078}, "sites": [["Ba", "4a", 0, 0.2084, 0], ["Ca", "4a", 0, 0.4261, 0.107], ["Sn", "4a", 0, 0.0443, 0.2737], ["Sb", "4a", 0, 0.1671, 0.5112], ["Sb", "4a", 0, 0.4176, 0.5556]], "relaxed_in": "r²SCAN+rVV10", "starting_structure": "a calculated one from the Open Quantum Materials Database"}, "values": {"electron_mass_mₑ": 0.42, "electron_masses_by_direction_mₑ": {"along a": 0.23, "along b": 0.63, "along c": 0.87}, "electron_density_of_states_mass_mₑ": 0.6, "effective_density_of_conduction_states_at_300_K_per_cm3": 1.2e+19, "conduction_bottom_at": "near k = (0.05, 0.04, 0)", "distance_to_the_next_conduction_band_eV": 0.34, "hole_mass_mₑ": 0.35, "hole_masses_by_direction_mₑ": {"along a": 0.2, "along c": 0.31, "along b": 3.4}, "hole_density_of_states_mass_mₑ": 0.9, "effective_density_of_valence_states_at_300_K_per_cm3": 2.1e+19, "valence_top_at": "near k = (0.05, 0.04, 0)", "distance_to_the_next_valence_band_eV": 0.08}, "ground_state": {"method": "r²SCAN+rVV10", "program": "dft", "energy_above_hull_meV_per_atom": 62, "magnetic_order": "none"}, "notes_on_the_results": {"notes": ["Spin–orbit coupling, which is left out, takes much of HSE06's gap, so the real masses may be far from these, and even several times lighter.", "Spin–orbit coupling may invert these bands, which would make these masses false.", "The remaining notes are on the crystal's structure and ground state.", "In r²SCAN+rVV10, a gap as narrow as this crystal's is often half the real one, or less."]}, "run_times": {"this_property": ["r²SCAN+rVV10 single point with band energies, 6 runs (10 atoms, 80 k-points): from 14 s (bands at 40 k-points) to 34 s (bands at 320 k-points) on 16 vCPUs (AMD EPYC), summing to 2.6 min.", "r²SCAN+rVV10 single point with band energies (10 atoms, 80 k-points, bands at 2 k-points): 23 s on 4 vCPUs (AMD EPYC).", "BoltzTraP2, band interpolation and Boltzmann transport (10 atoms, 6 bands, 671 irreducible k-points): 17 s on 4 vCPUs (AMD EPYC).", "Together these used 44 vCPU-minutes."]}}